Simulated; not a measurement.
{"formula": "Mn2ZrWO8", "space_group": "Cmmm", "property": "Bader charges", "method": {"name": "r²SCAN+U (U = 1.7 eV on Mn and 3 eV on W), with Bader's analysis of the density", "program": "our DFT code", "known_error": "In our tests on over 100 crystals, our DFT code's and VASP's mean charges of an element differed by 0.01 e in the median, and by about 0.3 e at most, in perchlorates, where our DFT code's match a calculation with all the electrons."}, "notes": ["A Bader charge is not an oxidation state: in a salt it's usually smaller, and in an alloy it also counts how the atoms share the space.", "Our own script averages the atoms' charges, and gives any maximum of the density on a bond between two like atoms of a non-metal or metalloid to those atoms.", "The values leave out spin–orbit coupling.", "The remaining notes are on the crystal's structure and ground state.", "In our tests on oxides, the gap in r²SCAN with a U missed measured ones by 0.5 eV on average, and was about as often too wide as too narrow.", "r²SCAN+U can choose the wrong magnetic order, or give one to a crystal that really has none."], "values": {"mean_charges_e": {"Mn": 1.89, "Zr": 2.69, "W": 3.2, "O": -1.21}, "mean_basin_volumes_Å3": {"Mn": 8.2, "Zr": 10.0, "W": 8.5, "O": 13.0}}, "structure": {"cell": {"a": 6.522, "b": 7.024, "c": 6.05}, "sites": [["Mn", "4k", 0, 0, 0.2496], ["Zr", "2b", 0.5, 0, 0], ["W", "2c", 0.5, 0, 0.5], ["O", "4g", 0.1834, 0, 0], ["O", "4h", 0.1974, 0, 0.5], ["O", "8n", 0, 0.3158, 0.2704]], "relaxed_in": "r²SCAN+U (U = 1.7 eV on Mn and 3 eV on W)", "starting_structure": "a calculated one from the Alexandria database"}, "ground_state": {"method": "r²SCAN+U", "program": "our DFT code", "energy_above_hull_meV_per_atom": 58, "magnetic_order": "antiferromagnetic"}, "run_times": {"this_property": ["Our DFT code, r²SCAN+U single point with Bader charges (24 atoms, 144 k-points, spin-polarised): 27 s on 16 vCPUs (AMD EPYC)."]}}